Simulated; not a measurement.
{"formula": "Ag10Si4O13", "space_group": "P-1", "property": "Bader charges", "method": {"name": "r²SCAN, with Bader's analysis of the density", "program": "our DFT code", "known_error": "In our tests on over 100 crystals, our DFT code's and VASP's mean charges of an element differed by 0.01 e in the median, and by about 0.3 e at most, in perchlorates, where our DFT code's match a calculation with all the electrons."}, "notes": ["Sites are numbered by element in the order of the structure's list, and are given only where an element's atoms differ by 0.05 e or more.", "A Bader charge is not an oxidation state: in a salt it's usually smaller, and in an alloy it also counts how the atoms share the space.", "Our own script averages the atoms' charges, and gives any maximum of the density on a bond between two like atoms of a non-metal or metalloid to those atoms.", "The remaining notes are on the crystal's structure and ground state.", "r²SCAN puts Cu's and Ag's filled d levels too high, so such a compound's gap is typically 0.8 to 1.5 eV too narrow, and can close."], "caution": "The crystal's structure or ground state is in some doubt; see the notes after the results.", "structure": {"cell": {"a": 7.996, "b": 9.211, "c": 11.367, "alpha": 112.49, "beta": 98.25, "gamma": 101.56}, "sites": [["Ag", "2i", 0.0114, 0.1968, 0.076], ["Ag", "2i", 0.1231, 0.5983, 0.1341], ["Ag", "2i", 0.1678, 0.7192, 0.4202], ["Ag", "2i", 0.1539, 0.4058, 0.4205], ["Ag", "2i", 0.2131, 0.1654, 0.5626], ["Ag", "2i", 0.3208, 0.3695, 0.9295], ["Ag", "2i", 0.3049, 0.0693, 0.0606], ["Ag", "2i", 0.3836, 0.7673, 0.0431], ["Ag", "2i", 0.4269, 0.8691, 0.3282], ["Ag", "2i", 0.4297, 0.267, 0.4076], ["Si", "2i", 0.0716, 0.966, 0.2499], ["Si", "2i", 0.2159, 0.577, 0.7451], ["Si", "2i", 0.2637, 0.9106, 0.7344], ["Si", "2i", 0.4464, 0.5118, 0.2511], ["O", "2i", 0.0158, 0.791, 0.1226], ["O", "2i", 0.1093, -0.005, 0.7082], ["O", "2i", 0.1154, 0.4093, 0.6166], ["O", "2i", 0.1572, 0.7287, 0.7216], ["O", "2i", 0.1691, 0.5797, 0.8793], ["O", "2i", 0.1768, 0.1185, 0.2231], ["O", "2i", 0.1893, 0.9588, 0.376], ["O", "2i", 0.2745, 0.4215, 0.1271], ["O", "2i", 0.3675, 0.8872, 0.6208], ["O", "2i", 0.3894, 0.5578, 0.3892], ["O", "2i", 0.3914, 0.0143, 0.8809], ["O", "2i", 0.4311, 0.6176, 0.7606], ["O", "2i", 0.4318, 0.3268, 0.7556]], "relaxed_in": "r²SCAN", "starting_structure": "a measured one from the Crystallography Open Database"}, "values": {"mean_charges_e": {"Ag": 0.62, "Si": 3.31, "O": -1.5}, "charges_of_unlike_sites_e": {"Ag1": 0.63, "Ag2": 0.62, "Ag3": 0.62, "Ag4": 0.63, "Ag5": 0.65, "Ag6": 0.63, "Ag7": 0.62, "Ag8": 0.56, "Ag9": 0.59, "Ag10": 0.65, "O1": -1.44, "O2": -1.69, "O3": -1.45, "O4": -1.67, "O5": -1.47, "O6": -1.42, "O7": -1.42, "O8": -1.42, "O9": -1.48, "O10": -1.44, "O11": -1.43, "O12": -1.68, "O13": -1.42}, "mean_basin_volumes_Å3": {"Ag": 18.1, "Si": 2.8, "O": 13.5}}, "ground_state": {"method": "r²SCAN", "program": "our DFT code", "energy_above_hull_meV_per_atom": 23, "magnetic_order": "none"}, "notes_on_the_results": {"notes": ["The remaining notes are on the crystal's structure and ground state.", "The crystal's relaxation moved far from the starting structure."]}, "run_times": {"this_property": ["Our DFT code, r²SCAN single point with Bader charges (54 atoms, 60 k-points): 74 s on 16 vCPUs (AMD EPYC)."]}}